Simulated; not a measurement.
{"material": "amorphous Si₉₁Al₉ oxynitride with 81% N", "family": "silicate glasses and oxynitrides", "design": {"base": "Si", "second": "Al", "second_percent": 9, "third": null, "third_percent": 0, "fourth": null, "fourth_percent": 0, "nitrogen": 81}, "nominal_atomic_percent": {"Al": 3.76, "N": 47.13, "O": 11.06, "Si": 38.05}, "method": "One cell of this glass, which learned potentials quenched from the melt and DFT then relaxed. One cell's values scatter about the glass's. Springs kept the hot anions from pairing. So fast a quench leaves more disorder than a real glass has, and the composition may really crystallise or unmix. VASP then calculated the cells in r²SCAN+rVV10 at one k-point, without spin. A cell counts as relaxed if no force is over 0.15 eV/Å. A learned potential proposes how the ions follow a strain or a field, and directions in which it slides are pinned. That can leave one cell's modulus a fifth too high. The moduli are Voigt's averages, an upper bound. Neighbours are counted within 1.32 times the cation's usual distance to its three nearest anions, and their means are over the cations. The mean bond length averages each kind of bond's median. The formation energy is from the elements' crystals and molecules, whose runs had their own cutoff and k-meshes, with no correction. The electrons' responses are plain r²SCAN's. The spectrum is of independent electrons on a finer mesh, with the empty bands raised by HSE06's shift. Tauc's line is fitted where α is 30,000 to 200,000 per cm, and no gap is given where it ends well below the cells' lowest transitions. The index is at 633 nm, from ε∞ in a finite field, with that spectrum's dispersion.", "check_against_measurements": {"summary": "Against measurements on dense films and bulk glasses of oxides and oxynitrides, this method's mean error, and its root-mean-square error in a change, were: density 1% low and 5% (45 cases); Young's modulus 18% low and 21% (29 cases); index 1% high and 3% (34 cases); dielectric constant κ 3% low and 37% (76 cases); Tauc gap 13% low and 23% (31 cases, and 1 with no value). Over amorphous materials of all sorts, they were 1% high and 2% for 50 bond lengths, and 1% high and 13% for 53 coordination numbers. No formation energy or thermal conductivity was compared.", "properties": {"density": {"bar": "met", "least_change_taken_as_resolved": "12%"}, "Young's modulus": {"bar": "missed, with an error in a change of 21% (23% among films), against a bar of 11% and 64% for predicting no change", "least_change_taken_as_resolved": "26%"}, "refractive index": {"bar": "missed, with an error in a change of 4.1% among films, against a bar of 3.5% and 19% for predicting no change", "least_change_taken_as_resolved": "7%"}, "dielectric constant κ": {"bar": "missed, with an error in a change of 37% (45% among films), against a bar of 15% and 90% for predicting no change", "least_change_taken_as_resolved": "57%"}, "Tauc gap": {"bar": "missed, with an error in a change of 23%, against a bar of 9% and 39% for predicting no change", "least_change_taken_as_resolved": "26%"}, "mean bond length": {"bar": "missed, with an error in a change of 2.7% among films, against a bar of 2% and 22% for predicting no change", "least_change_taken_as_resolved": "4%"}, "mean coordination number": {"bar": "missed, with an error in a change of 13% (15% among films), against a bar of 10% and 69% for predicting no change", "least_change_taken_as_resolved": "17%"}}}, "atoms_in_the_cell": {"Al": 4, "N": 46, "O": 11, "Si": 37}, "density_g_per_cm3": 3.012, "youngs_modulus_gpa": 233.155, "mean_coordination": 4.024, "mean_bond_length_angstrom": 1.734, "formation_energy_ev_per_atom": -1.428, "static_dielectric_constant": 9.035, "refractive_index": 1.965, "tauc_gap_ev": 4.724, "bulk_modulus_gpa": 157.513, "shear_modulus_gpa": 93.017, "electronic_dielectric_constant": 3.761, "hse06_gap_between_levels_at_gamma_ev": 4.456, "failures": [], "structure_from_the_learned_potential": {"cubic_cell_side_angstrom": 10.284, "positions_angstrom": {"Al": [[9.808, 8.625, 10.111], [2.902, 7.946, 3.726], [5.35, 5.838, 4.423], [1.997, 1.905, 0.709]], "N": [[4.341, 4.366, 3.971], [4.486, 5.301, 9.391], [5.591, 10.085, 9.968], [7.082, 5.483, 4.897], [0.922, 6.49, 7.071], [4.854, 9.484, 2.303], [0.773, 0.652, 4.843], [7.478, 9.738, 7.949], [4.662, 7.458, 4.134], [5.525, 4.439, 1.464], [7.886, 5.696, 2.343], [9.107, 7.691, 8.506], [10.084, 4.843, 8.898], [0.983, 7.358, 9.903], [4.531, 9.736, 7.528], [2.294, 0.573, 2.455], [9.168, 9.05, 5.83], [2.086, 5.38, 5.267], [8.446, 1.065, 2.183], [2.102, 2.649, 4.582], [0.144, 9.902, 8.208], [7.237, 9.253, 3.592], [2.726, 3.562, 0.42], [1.454, 8.099, 4.883], [6.79, 3.084, 3.059], [2.637, 0.731, 9.572], [3.681, 8.486, 10.097], [10.02, 9.349, 3.113], [5.812, 7.205, 0.985], [3.138, 6.122, 1.176], [2.209, 4.113, 7.998], [5.653, 4.583, 7.116], [7.638, 3.189, 6.632], [0.385, 10.109, 0.596], [7.942, 5.957, 10.088], [0.251, 4.996, 1.253], [0.171, 2.537, 6.822], [8.445, 3.411, 0.744], [4.28, 10.219, 4.576], [8.242, 1.203, 4.977], [2.043, 8.207, 2.106], [8.363, 8.45, 1.094], [0.559, 2.296, 2.091], [6.145, 7.273, 8.044], [9.211, 3.679, 3.767], [0.396, 2.165, 9.665]], "O": [[8.349, 0.803, 9.998], [4.351, 2.015, 2.543], [9.752, 6.177, 4.522], [6.637, 1.985, 8.601], [4.401, 2.749, 8.543], [2.707, 1.104, 6.71], [6.383, 9.101, 5.78], [1.785, 4.475, 2.887], [5.221, 1.843, 6.276], [8.151, 5.726, 7.294], [3.674, 6.391, 7.13]], "Si": [[5.115, 8.792, 0.759], [7.21, 4.15, 1.736], [2.013, 4.876, 1.221], [5.009, 5.944, 7.942], [2.415, 7.591, 0.557], [7.79, 9.781, 5.116], [4.782, 5.801, 0.709], [0.951, 0.483, 9.329], [9.216, 1.768, 0.734], [2.314, 5.498, 6.97], [8.892, 2.325, 6.132], [1.084, 9.569, 2.043], [1.328, 1.56, 3.48], [0.822, 6.589, 5.354], [1.471, 1.755, 5.931], [6.051, 8.909, 7.421], [8.459, 5.356, 3.928], [8.455, 9.601, 2.389], [7.73, 6.674, 8.52], [8.119, 2.135, 3.482], [0.14, 3.872, 2.549], [5.729, 2.815, 7.521], [5.14, 3.397, 2.814], [9.248, 4.799, 0.088], [7.528, 6.959, 1.175], [0.242, 6.567, 8.587], [6.976, 0.548, 9.215], [4.188, 0.575, 6.228], [7.195, 4.767, 6.428], [3.489, 3.876, 9.198], [3.963, 0.486, 2.95], [9.113, 9.188, 7.559], [0.603, 3.413, 8.389], [5.482, 8.973, 3.897], [2.699, 4.195, 4.273], [0.243, 9.304, 4.748], [3.947, 9.971, 9.201]]}}, "structure_relaxed_by_dft": {"cubic_cell_side_angstrom": 10.275, "positions_angstrom": {"Al": [[9.777, 8.485, 10.212], [2.872, 7.83, 3.716], [5.345, 5.829, 4.41], [1.984, 1.899, 0.704]], "N": [[4.337, 4.343, 3.984], [4.478, 5.299, 9.39], [5.589, 10.072, 9.937], [7.074, 5.483, 4.888], [0.912, 6.467, 7.06], [4.859, 9.493, 2.294], [0.781, 0.632, 4.842], [7.485, 9.759, 7.921], [4.651, 7.455, 4.13], [5.512, 4.436, 1.478], [7.871, 5.675, 2.332], [9.127, 7.738, 8.525], [10.054, 4.829, 8.885], [0.986, 7.294, 9.909], [4.529, 9.749, 7.51], [2.287, 0.557, 2.429], [9.147, 9.001, 5.809], [2.102, 5.385, 5.256], [8.444, 1.076, 2.183], [2.063, 2.648, 4.568], [0.218, 10.02, 8.005], [7.218, 9.264, 3.6], [2.725, 3.556, 0.42], [1.442, 8.076, 4.871], [6.77, 3.058, 3.054], [2.623, 0.75, 9.544], [3.661, 8.496, 10.086], [10.013, 9.347, 3.098], [5.783, 7.195, 0.984], [3.136, 6.113, 1.19], [2.207, 4.115, 8.003], [5.677, 4.613, 7.13], [7.647, 3.22, 6.668], [0.401, 9.995, 0.536], [7.943, 5.979, 10.073], [0.244, 4.972, 1.252], [0.176, 2.561, 6.821], [8.412, 3.418, 0.724], [4.325, 10.263, 4.571], [8.223, 1.202, 5.004], [2.037, 8.173, 2.112], [8.325, 8.42, 1.135], [0.549, 2.279, 2.08], [6.144, 7.296, 8.061], [9.179, 3.675, 3.735], [0.373, 2.144, 9.678]], "O": [[8.351, 0.771, 10.008], [4.31, 2.025, 2.516], [9.744, 6.149, 4.515], [6.672, 2.009, 8.62], [4.434, 2.755, 8.536], [2.742, 1.165, 6.688], [6.368, 9.071, 5.778], [1.781, 4.463, 2.881], [5.27, 1.864, 6.279], [8.168, 5.792, 7.266], [3.664, 6.404, 7.151]], "Si": [[5.103, 8.791, 0.757], [7.19, 4.131, 1.741], [2.007, 4.87, 1.214], [5.008, 5.96, 7.952], [2.417, 7.575, 0.561], [7.775, 9.762, 5.128], [4.767, 5.787, 0.714], [0.938, 0.456, 9.287], [9.182, 1.797, 0.722], [2.32, 5.493, 6.966], [8.868, 2.29, 6.194], [1.087, 9.539, 2.022], [1.316, 1.537, 3.467], [0.813, 6.575, 5.351], [1.46, 1.745, 5.93], [6.046, 8.921, 7.42], [8.443, 5.341, 3.919], [8.435, 9.605, 2.402], [7.736, 6.709, 8.514], [8.11, 2.132, 3.5], [0.137, 3.852, 2.551], [5.779, 2.846, 7.519], [5.127, 3.383, 2.815], [9.23, 4.803, 0.088], [7.487, 6.936, 1.189], [0.241, 6.544, 8.574], [6.98, 0.554, 9.206], [4.215, 0.615, 6.216], [7.21, 4.797, 6.429], [3.497, 3.864, 9.191], [3.956, 0.491, 2.944], [9.146, 9.224, 7.538], [0.6, 3.401, 8.388], [5.464, 8.977, 3.899], [2.693, 4.18, 4.268], [0.238, 9.282, 4.745], [3.933, 9.977, 9.179]]}}, "run_times": ["melt and quench on the learned potential PET-MAD-S 1.6 (with VASP's single points, to correct its pressure), 6 runs (98 to 103 atoms): 5,552 to 8,098 s each on 4 vCPUs (AMD EPYC).", "r²SCAN+rVV10 relaxation in VASP, 6 runs (98 to 103 atoms): 167 to 418 s each on 16 vCPUs (AMD EPYC, Intel Xeon).", "r²SCAN response to a field in VASP, 4 runs (98 to 103 atoms): 414 to 1,037 s each on 16 vCPUs (AMD EPYC, Intel Xeon).", "r²SCAN+rVV10 force constants in VASP, 4 runs (98 to 103 atoms): 406 to 541 s each on 16 vCPUs (AMD EPYC, Intel Xeon).", "r²SCAN+rVV10 elastic constants in VASP, 6 runs (98 to 103 atoms): 556 to 787 s each on 16 vCPUs (AMD EPYC, Intel Xeon).", "HSE06 levels in VASP, 4 runs (98 to 103 atoms): 55 to 114 s each on 16 vCPUs (AMD EPYC, Intel Xeon).", "r²SCAN optical spectrum in VASP, 4 runs (98 to 103 atoms): 273 to 479 s each on 16 vCPUs (AMD EPYC, Intel Xeon)."]}